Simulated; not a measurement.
{"pair": "H–Re", "atomic_numbers": [1, 75], "series": ["Short-range repulsion between H and another atom", "Short-range repulsion between Re and another atom"], "about": "The energy of two neutral atoms as they're pushed together, over that of the separate atoms in the same method. It sets how an ion scatters and slows in plasma etching, sputtering and implantation. Each value is that of the lowest electronic state found with the nuclei at rest. A real collision can be too fast to stay in that state, and can eject electrons, and in a solid the neighbours change the last few eV.", "method": "All-electron calculations in PySCF, spin-unrestricted, with scalar relativity (spin-free X2C), Gaussian nuclei, density fitting and no spin–orbit coupling. The basis is Dyall's uncontracted all-electron triple-zeta one, to which we added even-tempered diffuse functions, and d and f functions in its gaps. It has no counterpoise correction. Of the functionals, r²SCAN is the main one, and only ωB97M-V has a term for dispersion.", "search": "At each distance r²SCAN searched the spins and the numbers of filled σ, π, δ and φ orbitals, in the like double-zeta basis, with real orbitals and the symmetry C2v. It moved one electron at a time, tried the neighbouring distances' configurations and orbitals, and tried opposite spins on the two atoms. The other methods ranked up to twelve of its configurations within 2 eV of its lowest, in that basis. Its own lowest few and each of theirs were then run in the triple-zeta basis, where each method gives its lowest. They all start from r²SCAN's orbitals, so they can miss a state that it puts higher or lacks, as where Hartree–Fock would part the two spins further, or slide into another of the same symmetry. No solution's stability was tested, so one may be a saddle point, and too high. For each free atom, up to eight within 2 eV were run in every method. A d-block atom was also run from every high-spin filling of its s and d orbitals, and of their hybrids. Under about 100 eV, Hartree–Fock then made a like search of its own for the pair, and gives the lower of its two results. MP2 and CCSD(T) weren't run on that search's states.", "correlated_methods": "CCSD(T) is unrestricted MP2 in the triple-zeta basis, plus the difference between CCSD(T) and MP2 in the double-zeta one, without its highest empty orbitals. For the pair it's the lowest over the configurations that are lowest in r²SCAN, ωB97M-V or MP2. A run with an amplitude over 0.6 has broken down, and isn't counted, for the pair or for an atom. CCSD(T) also needs the same Hartree–Fock determinant in both bases. So under 100 eV it isn't given where a jump in the difference between their MP2 correlation energies suggests otherwise, as at about 0.2% of points. MP2 and CCSD(T) correlate the outer 30 of the 76 electrons, and are given only at distances where a gap still lies between those and the rest. In MP2 tests of four heavy pairs that freeze shallow shells, that raised the repulsion by up to 4% at 20 to 110 eV, and by up to 16% at a few eV.", "formulas": "ZBL, Kr–C and Molière aren't calculations of this pair. They're the general screened Coulomb formulas that simulators of sputtering and implantation use, with the last two on Firsov's screening length, as in SDTrimSP's manual (Mutzke et al., report IPP 2019-02).", "numerical_checks": "A sample of 89 pairs was searched again, about twice as widely. Atoms with open d shells are the hardest to search, and there is one such atom in 39 of those pairs, and two in 14. Of the sample's 1845 distances, the second search was over 0.05 eV lower at 5 (at worst by 0.08 eV, for Mg–La at 2.2 Å, or 4% of its energy of 2.11 eV), and the first at 4 (at worst by 0.12 eV, for Br–Zr at 2 Å, or 7.1% of its energy of -1.67 eV). At 24 test geometries of 12 pairs, a much finer grid, exact integrals on the same density, and dropping fewer nearly dependent functions each moved r²SCAN's repulsion by at most 0.004 eV, and at most 0.7%.", "lab_check": "This sort of pair hasn't been checked against measurements, which we have only for pairs of noble gases. Pairs of noble gases missed our check against 26 curves of 14 pairs, which were fitted to the scattering of fast beams between 1954 and 1974, and mostly come from one review (Leonas, Sov. Phys. Usp. 15, 266 (1973)). At the middles of those curves, from 0.4 to 78 eV, r²SCAN's closest approach is off by a mean 5.4% (the mark was 5%, the signed mean is +3.7% and the worst 13%), CCSD(T)'s by 5.4% and the ZBL formula's by 9.7%. In its changes between pairs, of a mean 0.61 Å, r²SCAN is off by 21% (the mark was a third), with the right sign in 219 of the 222 over 0.1 Å.", "doubts": ["All the methods lack spin–orbit coupling, which is strong in Re. In rough tests of six pairs with W, Pt, Pb or Bi (smeared r²SCAN without spin, in the double-zeta basis), it raised the repulsion by 8 to 48% at 2 to 5 eV, and moved it by up to 5% near 35 eV, and by at most 0.6% over 200 eV. So the last few eV are probably too low, and the free atom's spin needn't be the real one's."], "free_atoms_in_r²SCAN": {"H": {"spin": 1, "highest_filled_level_eV": -8.03}, "Re": {"spin": 5, "highest_filled_level_eV": -4.91}}, "energies_eV": [{"distance_Å": 0.07, "r²SCAN": 8175.5, "LDA": 8175.1, "PBE0": 8175.0, "ωB97M-V": 8175.3, "Hartree–Fock": 8175.8, "MP2": 8174.6, "CCSD(T)": 8174.5, "ZBL": 9000.0, "Kr–C": 8597.6, "Molière": 8195.4}, {"distance_Å": 0.1, "r²SCAN": 4657.7, "LDA": 4657.2, "PBE0": 4657.3, "ωB97M-V": 4657.4, "Hartree–Fock": 4657.9, "MP2": 4656.8, "CCSD(T)": 4656.7, "ZBL": 5234.5, "Kr–C": 4903.2, "Molière": 4689.1}, {"distance_Å": 0.125, "r²SCAN": 3190.7, "LDA": 3190.0, "PBE0": 3190.2, "ωB97M-V": 3190.4, "Hartree–Fock": 3190.8, "MP2": 3189.8, "CCSD(T)": 3189.6, "ZBL": 3630.8, "Kr–C": 3357.0, "Molière": 3216.0}, {"distance_Å": 0.15, "r²SCAN": 2286.6, "LDA": 2286.0, "PBE0": 2286.2, "ωB97M-V": 2286.3, "Hartree–Fock": 2286.6, "MP2": 2285.6, "CCSD(T)": 2285.5, "ZBL": 2643.7, "Kr–C": 2420.1, "Molière": 2323.3}, {"distance_Å": 0.2, "r²SCAN": 1272.1, "LDA": 1272.0, "PBE0": 1272.0, "ωB97M-V": 1272.0, "Hartree–Fock": 1272.1, "MP2": 1271.0, "CCSD(T)": 1270.9, "ZBL": 1539.4, "Kr–C": 1391.6, "Molière": 1348.1}, {"distance_Å": 0.25, "r²SCAN": 771.9, "LDA": 771.9, "PBE0": 771.9, "ωB97M-V": 771.9, "Hartree–Fock": 772.1, "MP2": 770.8, "CCSD(T)": 770.7, "ZBL": 972.4, "Kr–C": 873.1, "Molière": 861.6}, {"distance_Å": 0.3, "r²SCAN": 504.0, "LDA": 503.9, "PBE0": 504.1, "ωB97M-V": 504.1, "Hartree–Fock": 504.7, "MP2": 503.0, "CCSD(T)": 503.0, "ZBL": 648.6, "Kr–C": 579.5, "Molière": 587.8}, {"distance_Å": 0.35, "r²SCAN": 346.7, "LDA": 346.3, "PBE0": 346.8, "ωB97M-V": 346.8, "Hartree–Fock": 347.9, "MP2": 345.9, "CCSD(T)": 346.0, "ZBL": 450.2, "Kr–C": 400.2, "Molière": 419.9}, {"distance_Å": 0.4, "r²SCAN": 246.3, "LDA": 245.8, "PBE0": 246.4, "ωB97M-V": 246.5, "Hartree–Fock": 247.8, "MP2": 245.7, "CCSD(T)": 245.8, "ZBL": 322.4, "Kr–C": 284.8, "Molière": 309.9}, {"distance_Å": 0.45, "r²SCAN": 178.4, "LDA": 178.0, "PBE0": 178.6, "ωB97M-V": 178.6, "Hartree–Fock": 180.2, "MP2": 177.9, "CCSD(T)": 178.1, "ZBL": 236.7, "Kr–C": 207.6, "Molière": 234.4}, {"distance_Å": 0.5, "r²SCAN": 131.1, "LDA": 130.6, "PBE0": 131.3, "ωB97M-V": 131.3, "Hartree–Fock": 132.9, "MP2": 130.7, "CCSD(T)": 130.9, "ZBL": 177.5, "Kr–C": 154.4, "Molière": 180.5}, {"distance_Å": 0.6, "r²SCAN": 73.07, "LDA": 72.65, "PBE0": 73.27, "ωB97M-V": 73.27, "Hartree–Fock": 74.89, "MP2": 72.83, "CCSD(T)": 73.02, "ZBL": 104.9, "Kr–C": 89.48, "Molière": 111.2}, {"distance_Å": 0.7, "r²SCAN": 41.98, "LDA": 41.54, "PBE0": 42.16, "ωB97M-V": 42.18, "Hartree–Fock": 43.8, "MP2": 41.86, "CCSD(T)": 42.04, "ZBL": 65.19, "Kr–C": 54.54, "Molière": 70.95}, {"distance_Å": 0.8, "r²SCAN": 24.34, "LDA": 23.87, "PBE0": 24.51, "ωB97M-V": 24.54, "Hartree–Fock": 26.2, "MP2": 24.33, "CCSD(T)": 24.48, "ZBL": 42.11, "Kr–C": 34.55, "Molière": 46.34}, {"distance_Å": 0.9, "r²SCAN": 13.81, "LDA": 13.32, "PBE0": 13.97, "ωB97M-V": 14.02, "Hartree–Fock": 15.71, "MP2": 13.88, "CCSD(T)": 14.0, "ZBL": 28.02, "Kr–C": 22.54, "Molière": 30.78}, {"distance_Å": 1.0, "r²SCAN": 7.3, "LDA": 6.799, "PBE0": 7.463, "ωB97M-V": 7.525, "Hartree–Fock": 9.222, "MP2": 7.437, "CCSD(T)": 7.525, "ZBL": 19.08, "Kr–C": 15.05, "Molière": 20.71}, {"distance_Å": 1.1, "r²SCAN": 3.21, "LDA": 2.712, "PBE0": 3.377, "ωB97M-V": 3.443, "Hartree–Fock": 5.126, "MP2": 3.415, "CCSD(T)": 3.453, "ZBL": 13.25, "Kr–C": 10.24, "Molière": 14.08}, {"distance_Å": 1.2, "r²SCAN": 0.653, "LDA": 0.164, "PBE0": 0.822, "ωB97M-V": 0.89, "Hartree–Fock": 2.536, "MP2": 0.938, "CCSD(T)": 0.907, "ZBL": 9.356, "Kr–C": 7.062, "Molière": 9.653}, {"distance_Å": 1.3, "r²SCAN": -0.903, "LDA": -1.383, "PBE0": -0.732, "ωB97M-V": -0.665, "Hartree–Fock": 0.925, "MP2": -0.514, "CCSD(T)": -0.637, "ZBL": 6.703, "Kr–C": 4.926, "Molière": 6.664}, {"distance_Å": 1.4, "r²SCAN": -1.793, "LDA": -2.265, "PBE0": -1.623, "ωB97M-V": -1.556, "Hartree–Fock": -0.042, "MP2": -1.262, "CCSD(T)": -1.506, "ZBL": 4.866, "Kr–C": 3.468, "Molière": 4.628}], "closest_approach": {"about": "The turning point of a head-on collision with that energy in the centre-of-mass frame, by interpolating each method's energies.", "values": [{"energy_eV": 1, "distance_Å": {"r²SCAN": 1.183, "LDA": 1.161, "PBE0": 1.191, "ωB97M-V": 1.194, "Hartree–Fock": 1.295, "MP2": 1.197, "CCSD(T)": 1.195, "ZBL": 1.955, "Kr–C": 1.77, "Molière": 1.834}, "formulas'_errors_in_%_of_r²SCAN's_distance": {"ZBL": 65.3, "Kr–C": 49.6, "Molière": 55.1}, "of_the_methods_but_Hartree–Fock": {"spread_in_%_of_r²SCAN's_distance": 3.0, "against_ZBL": "all stop the atoms closer together"}}, {"energy_eV": 3, "distance_Å": {"r²SCAN": 1.107, "LDA": 1.091, "PBE0": 1.112, "ωB97M-V": 1.114, "Hartree–Fock": 1.179, "MP2": 1.114, "CCSD(T)": 1.115, "ZBL": 1.559, "Kr–C": 1.442, "Molière": 1.521}, "formulas'_errors_in_%_of_r²SCAN's_distance": {"ZBL": 40.8, "Kr–C": 30.3, "Molière": 37.4}, "of_the_methods_but_Hartree–Fock": {"spread_in_%_of_r²SCAN's_distance": 2.1, "against_ZBL": "all stop the atoms closer together"}}, {"energy_eV": 10, "distance_Å": {"r²SCAN": 0.953, "LDA": 0.945, "PBE0": 0.955, "ωB97M-V": 0.956, "Hartree–Fock": 0.985, "MP2": 0.954, "CCSD(T)": 0.956, "ZBL": 1.181, "Kr–C": 1.106, "Molière": 1.191}, "formulas'_errors_in_%_of_r²SCAN's_distance": {"ZBL": 23.9, "Kr–C": 16.1, "Molière": 25.0}, "of_the_methods_but_Hartree–Fock": {"spread_in_%_of_r²SCAN's_distance": 1.2, "against_ZBL": "all stop the atoms closer together"}}, {"energy_eV": 30, "distance_Å": {"r²SCAN": 0.762, "LDA": 0.759, "PBE0": 0.763, "ωB97M-V": 0.763, "Hartree–Fock": 0.773, "MP2": 0.761, "CCSD(T)": 0.762, "ZBL": 0.883, "Kr–C": 0.832, "Molière": 0.906}, "formulas'_errors_in_%_of_r²SCAN's_distance": {"ZBL": 15.9, "Kr–C": 9.3, "Molière": 19.0}, "of_the_methods_but_Hartree–Fock": {"spread_in_%_of_r²SCAN's_distance": 0.5, "against_ZBL": "all stop the atoms closer together"}}, {"energy_eV": 100, "distance_Å": {"r²SCAN": 0.545, "LDA": 0.545, "PBE0": 0.546, "ωB97M-V": 0.546, "Hartree–Fock": 0.549, "MP2": 0.545, "CCSD(T)": 0.545, "ZBL": 0.61, "Kr–C": 0.579, "Molière": 0.623}, "formulas'_errors_in_%_of_r²SCAN's_distance": {"ZBL": 11.8, "Kr–C": 6.1, "Molière": 14.2}, "of_the_methods_but_Hartree–Fock": {"spread_in_%_of_r²SCAN's_distance": 0.2, "against_ZBL": "all stop the atoms closer together"}}, {"energy_eV": 300, "distance_Å": {"r²SCAN": 0.3707, "LDA": 0.3705, "PBE0": 0.3707, "ωB97M-V": 0.3708, "Hartree–Fock": 0.3714, "MP2": 0.3703, "CCSD(T)": 0.3704, "ZBL": 0.4113, "Kr–C": 0.3921, "Molière": 0.4056}, "formulas'_errors_in_%_of_r²SCAN's_distance": {"ZBL": 11.0, "Kr–C": 5.8, "Molière": 9.4}, "of_the_methods_but_Hartree–Fock": {"spread_in_%_of_r²SCAN's_distance": 0.1, "against_ZBL": "all stop the atoms closer together"}}, {"energy_eV": 1000, "distance_Å": {"r²SCAN": 0.2231, "LDA": 0.2231, "PBE0": 0.2231, "ωB97M-V": 0.2231, "Hartree–Fock": 0.2231, "MP2": 0.223, "CCSD(T)": 0.223, "ZBL": 0.2468, "Kr–C": 0.2347, "Molière": 0.2324}, "formulas'_errors_in_%_of_r²SCAN's_distance": {"ZBL": 10.6, "Kr–C": 5.2, "Molière": 4.2}, "of_the_methods_but_Hartree–Fock": {"spread_in_%_of_r²SCAN's_distance": 0.1, "against_ZBL": "all stop the atoms closer together"}}, {"energy_eV": 3000, "distance_Å": {"r²SCAN": 0.1294, "LDA": 0.1294, "PBE0": 0.1294, "ωB97M-V": 0.1294, "Hartree–Fock": 0.1294, "MP2": 0.1294, "CCSD(T)": 0.1294, "ZBL": 0.1397, "Kr–C": 0.1332, "Molière": 0.1301}, "formulas'_errors_in_%_of_r²SCAN's_distance": {"ZBL": 7.9, "Kr–C": 2.9, "Molière": 0.5}, "of_the_methods_but_Hartree–Fock": {"spread_in_%_of_r²SCAN's_distance": 0.0, "against_ZBL": "all stop the atoms closer together"}}]}, "momentum_transfer_cross_section": {"about": "The classical scattering integral of 1 − cos θ over the impact area, at that energy in the centre-of-mass frame, by our own quadrature. A calculated curve counts only where it's positive, so the pair's attraction is left out. The nuclear stopping is the energy that the moving atom loses to one at rest, integrated over the impact area, and so is that area times half its loss in a head-on collision. It's for the elements' mean masses, and leaves out electronic stopping.", "values": [{"energy_eV": 100, "area_Å²": {"r²SCAN": 1.19, "LDA": 1.18, "PBE0": 1.19, "ωB97M-V": 1.19, "Hartree–Fock": 1.2, "MP2": 1.19, "CCSD(T)": 1.19, "ZBL": 1.5, "Kr–C": 1.34, "Molière": 1.58}, "formulas'_errors_in_%_of_r²SCAN's_area": {"ZBL": 26.0, "Kr–C": 13.1, "Molière": 33.4}, "nuclear_stopping": {"H on Re": {"energy_in_the_laboratory_eV": 101, "eV_Å²": {"r²SCAN": 1.28, "ZBL": 1.61}}, "Re on H": {"energy_in_the_laboratory_eV": 18573, "eV_Å²": {"r²SCAN": 236.0, "ZBL": 298.0}}}}, {"energy_eV": 300, "area_Å²": {"r²SCAN": 0.586, "LDA": 0.586, "PBE0": 0.587, "ωB97M-V": 0.587, "Hartree–Fock": 0.589, "MP2": 0.585, "CCSD(T)": 0.585, "ZBL": 0.717, "Kr–C": 0.65, "Molière": 0.727}, "formulas'_errors_in_%_of_r²SCAN's_area": {"ZBL": 22.3, "Kr–C": 10.9, "Molière": 24.1}, "nuclear_stopping": {"H on Re": {"energy_in_the_laboratory_eV": 302, "eV_Å²": {"r²SCAN": 1.89, "ZBL": 2.32}}, "Re on H": {"energy_in_the_laboratory_eV": 55719, "eV_Å²": {"r²SCAN": 350.0, "ZBL": 428.0}}}}, {"energy_eV": 1000, "area_Å²": {"r²SCAN": 0.227, "LDA": 0.227, "PBE0": 0.227, "ωB97M-V": 0.227, "Hartree–Fock": 0.227, "MP2": 0.227, "CCSD(T)": 0.227, "ZBL": 0.28, "Kr–C": 0.254, "Molière": 0.259}, "formulas'_errors_in_%_of_r²SCAN's_area": {"ZBL": 22.9, "Kr–C": 11.6, "Molière": 14.0}, "nuclear_stopping": {"H on Re": {"energy_in_the_laboratory_eV": 1005, "eV_Å²": {"r²SCAN": 2.45, "ZBL": 3.01}}, "Re on H": {"energy_in_the_laboratory_eV": 185729, "eV_Å²": {"r²SCAN": 452.0, "ZBL": 556.0}}}}, {"energy_eV": 3000, "area_Å²": {"r²SCAN": 0.0841, "LDA": 0.0841, "PBE0": 0.0841, "ωB97M-V": 0.0841, "Hartree–Fock": 0.0841, "MP2": 0.0841, "CCSD(T)": 0.084, "ZBL": 0.1, "Kr–C": 0.0909, "Molière": 0.0882}, "formulas'_errors_in_%_of_r²SCAN's_area": {"ZBL": 19.3, "Kr–C": 8.0, "Molière": 4.8}, "nuclear_stopping": {"H on Re": {"energy_in_the_laboratory_eV": 3016, "eV_Å²": {"r²SCAN": 2.72, "ZBL": 3.24}}, "Re on H": {"energy_in_the_laboratory_eV": 557188, "eV_Å²": {"r²SCAN": 502.0, "ZBL": 599.0}}}}]}, "electronic_states": {"about": "In r²SCAN. The screening is the energy as a share of the bare nuclei's repulsion. The spin is the excess of electrons with one spin over those with the other, or 2S. Where S² is well over S(S + 1), the determinant mixes several spin states, and its spin needn't be the true ground state's. Other methods' spins are given where their lowest configuration's differs. A dipole is positive if the second atom's end is. The next configuration's energy is over the lowest's, and is given only where one that was run lies within 1 eV. It has to differ in its numbers of σ, π, δ or φ electrons, or of doubly filled orbitals.", "values": [{"distance_Å": 0.07, "screening": 0.53, "electrons": "28 σ, 30 π, 14 δ, 4 φ", "spin": 4, "S²": 6.02, "highest_filled_level_eV": -5.08, "dipole_D": 0.06, "next_configuration_eV": 0.18, "starts_tried": 23}, {"distance_Å": 0.1, "screening": 0.431, "electrons": "28 σ, 30 π, 14 δ, 4 φ", "spin": 4, "S²": 6.02, "highest_filled_level_eV": -5.12, "dipole_D": 0.08, "next_configuration_eV": 0.18, "starts_tried": 25}, {"distance_Å": 0.125, "screening": 0.369, "electrons": "28 σ, 30 π, 14 δ, 4 φ", "spin": 4, "S²": 6.02, "highest_filled_level_eV": -5.16, "dipole_D": 0.1, "next_configuration_eV": 0.22, "starts_tried": 24}, {"distance_Å": 0.15, "screening": 0.318, "electrons": "28 σ, 30 π, 14 δ, 4 φ", "spin": 4, "S²": 6.02, "highest_filled_level_eV": -5.25, "dipole_D": 0.14, "next_configuration_eV": 0.29, "starts_tried": 25}, {"distance_Å": 0.2, "screening": 0.236, "electrons": "28 σ, 30 π, 14 δ, 4 φ", "spin": 4, "S²": 6.02, "highest_filled_level_eV": -5.25, "dipole_D": 0.16, "next_configuration_eV": 0.41, "starts_tried": 25}, {"distance_Å": 0.25, "screening": 0.179, "electrons": "28 σ, 30 π, 14 δ, 4 φ", "spin": 4, "S²": 6.02, "highest_filled_level_eV": -5.27, "dipole_D": 0.21, "next_configuration_eV": 0.48, "starts_tried": 25}, {"distance_Å": 0.3, "screening": 0.14, "electrons": "28 σ, 30 π, 14 δ, 4 φ", "spin": 4, "S²": 6.02, "highest_filled_level_eV": -5.3, "dipole_D": 0.28, "next_configuration_eV": 0.53, "starts_tried": 25}, {"distance_Å": 0.35, "screening": 0.112, "electrons": "28 σ, 30 π, 14 δ, 4 φ", "spin": 4, "S²": 6.02, "highest_filled_level_eV": -5.3, "dipole_D": 0.35, "next_configuration_eV": 0.63, "starts_tried": 19}, {"distance_Å": 0.4, "screening": 0.0912, "electrons": "28 σ, 30 π, 14 δ, 4 φ", "spin": 4, "S²": 6.02, "highest_filled_level_eV": -5.29, "dipole_D": 0.41, "next_configuration_eV": 0.73, "starts_tried": 18}, {"distance_Å": 0.45, "screening": 0.0743, "electrons": "28 σ, 30 π, 14 δ, 4 φ", "spin": 4, "S²": 6.02, "highest_filled_level_eV": -5.28, "dipole_D": 0.46, "next_configuration_eV": 0.79, "starts_tried": 18}, {"distance_Å": 0.5, "screening": 0.0607, "electrons": "28 σ, 30 π, 14 δ, 4 φ", "spin": 4, "S²": 6.02, "highest_filled_level_eV": -5.26, "dipole_D": 0.51, "next_configuration_eV": 0.81, "starts_tried": 18}, {"distance_Å": 0.6, "screening": 0.0406, "electrons": "28 σ, 30 π, 14 δ, 4 φ", "spin": 4, "S²": 6.03, "highest_filled_level_eV": -5.2, "dipole_D": 0.61, "next_configuration_eV": 0.79, "starts_tried": 18}, {"distance_Å": 0.7, "screening": 0.0272, "electrons": "28 σ, 30 π, 14 δ, 4 φ", "spin": 4, "S²": 6.03, "highest_filled_level_eV": -5.09, "dipole_D": 0.7, "next_configuration_eV": 0.71, "starts_tried": 18}, {"distance_Å": 0.8, "screening": 0.018, "electrons": "28 σ, 30 π, 14 δ, 4 φ", "spin": 4, "S²": 6.03, "highest_filled_level_eV": -4.96, "dipole_D": 0.76, "next_configuration_eV": 0.64, "starts_tried": 18}, {"distance_Å": 0.9, "screening": 0.0115, "electrons": "28 σ, 30 π, 14 δ, 4 φ", "spin": 4, "S²": 6.03, "highest_filled_level_eV": -4.84, "dipole_D": 0.78, "next_configuration_eV": 0.58, "starts_tried": 17}, {"distance_Å": 1.0, "screening": 0.00676, "electrons": "28 σ, 30 π, 14 δ, 4 φ", "spin": 4, "S²": 6.03, "highest_filled_level_eV": -4.74, "dipole_D": 0.8, "next_configuration_eV": 0.55, "starts_tried": 17}, {"distance_Å": 1.1, "screening": 0.00327, "electrons": "28 σ, 30 π, 14 δ, 4 φ", "spin": 4, "S²": 6.03, "highest_filled_level_eV": -4.66, "dipole_D": 0.83, "next_configuration_eV": 0.52, "starts_tried": 17}, {"distance_Å": 1.2, "screening": 0.000725, "electrons": "28 σ, 30 π, 14 δ, 4 φ", "spin": 4, "S²": 6.03, "highest_filled_level_eV": -4.6, "dipole_D": 0.87, "next_configuration_eV": 0.5, "starts_tried": 17}, {"distance_Å": 1.3, "screening": -0.00109, "electrons": "28 σ, 30 π, 14 δ, 4 φ", "spin": 4, "S²": 6.03, "highest_filled_level_eV": -4.55, "dipole_D": 0.91, "next_configuration_eV": 0.48, "starts_tried": 16}, {"distance_Å": 1.4, "screening": -0.00232, "electrons": "28 σ, 30 π, 14 δ, 4 φ", "spin": 4, "S²": 6.04, "highest_filled_level_eV": -4.52, "dipole_D": 0.97, "next_configuration_eV": 0.46, "starts_tried": 18}]}, "convergence_with_the_basis": [{"distance_Å": 0.125, "r²SCAN_eV": {"double_zeta": 3192.4, "triple_zeta": 3190.7, "quadruple_zeta": 3190.3}, "triple_over_quadruple_in_%": 0.0}, {"distance_Å": 0.35, "r²SCAN_eV": {"double_zeta": 347.4, "triple_zeta": 346.7, "quadruple_zeta": 346.5}, "triple_over_quadruple_in_%": 0.1}, {"distance_Å": 0.8, "r²SCAN_eV": {"double_zeta": 24.56, "triple_zeta": 24.34, "quadruple_zeta": 24.2}, "triple_over_quadruple_in_%": 0.6}, {"distance_Å": 1.1, "r²SCAN_eV": {"double_zeta": 3.335, "triple_zeta": 3.21, "quadruple_zeta": 3.182}, "triple_over_quadruple_in_%": 0.9}], "against_VASP": {"about": "How close VASP's PAW files can come. These are other runs than those above: r²SCAN without spin and with Fermi smearing of 0.3 eV, for the pair and its atoms, so that both codes treat spin and occupations alike. The values are free energies. VASP had its PBE-made files, a cubic box of 11 Å and the stated cutoff. Its error is against PySCF with all electrons, and includes those of its frozen cores, its overlapping spheres, its cutoff and its box, and that of PySCF's basis. The box's reached 3.5% in tests with Cs, at 3 eV. VASP's error is given as a percentage only where the all-electron repulsion is over 3 eV. A null is a run that didn't converge or finish, as VASP's may not where its spheres overlap far.", "values": [{"distance_Å": 0.45, "all_electrons_eV": 176.3, "VASP_eV": {"H and Re at 400 eV": 105.9, "H and Re_pv at 400 eV": 163.7, "H_h_GW and Re_sv_GW at 900 eV": 154.0}, "error_in_%": {"H and Re at 400 eV": -39.9, "H and Re_pv at 400 eV": -7.1, "H_h_GW and Re_sv_GW at 900 eV": -12.7}}, {"distance_Å": 0.5, "all_electrons_eV": 128.9, "VASP_eV": {"H and Re at 400 eV": 84.35, "H and Re_pv at 400 eV": 127.7, "H_h_GW and Re_sv_GW at 900 eV": 117.4}, "error_in_%": {"H and Re at 400 eV": -34.6, "H and Re_pv at 400 eV": -0.9, "H_h_GW and Re_sv_GW at 900 eV": -8.9}}, {"distance_Å": 0.6, "all_electrons_eV": 70.83, "VASP_eV": {"H and Re at 400 eV": 53.22, "H and Re_pv at 400 eV": 77.54, "H_h_GW and Re_sv_GW at 900 eV": 68.45}, "error_in_%": {"H and Re at 400 eV": -24.9, "H and Re_pv at 400 eV": 9.5, "H_h_GW and Re_sv_GW at 900 eV": -3.4}}, {"distance_Å": 0.7, "all_electrons_eV": 39.7, "VASP_eV": {"H and Re at 400 eV": 32.89, "H and Re_pv at 400 eV": 46.07, "H_h_GW and Re_sv_GW at 900 eV": 39.56}, "error_in_%": {"H and Re at 400 eV": -17.1, "H and Re_pv at 400 eV": 16.0, "H_h_GW and Re_sv_GW at 900 eV": -0.3}}, {"distance_Å": 0.8, "all_electrons_eV": 22.08, "VASP_eV": {"H and Re at 400 eV": 19.54, "H and Re_pv at 400 eV": 26.21, "H_h_GW and Re_sv_GW at 900 eV": 22.24}, "error_in_%": {"H and Re at 400 eV": -11.5, "H and Re_pv at 400 eV": 18.7, "H_h_GW and Re_sv_GW at 900 eV": 0.8}}, {"distance_Å": 0.9, "all_electrons_eV": 11.6, "VASP_eV": {"H and Re at 400 eV": 10.77, "H and Re_pv at 400 eV": 13.83, "H_h_GW and Re_sv_GW at 900 eV": 11.68}, "error_in_%": {"H and Re at 400 eV": -7.1, "H and Re_pv at 400 eV": 19.2, "H_h_GW and Re_sv_GW at 900 eV": 0.7}}, {"distance_Å": 1.0, "all_electrons_eV": 5.154, "VASP_eV": {"H and Re at 400 eV": 4.971, "H and Re_pv at 400 eV": 6.201, "H_h_GW and Re_sv_GW at 900 eV": 5.164}, "error_in_%": {"H and Re at 400 eV": -3.5, "H and Re_pv at 400 eV": 20.3, "H_h_GW and Re_sv_GW at 900 eV": 0.2}}, {"distance_Å": 1.1, "all_electrons_eV": 1.123, "VASP_eV": {"H and Re at 400 eV": 1.134, "H and Re_pv at 400 eV": 1.556, "H_h_GW and Re_sv_GW at 900 eV": 1.114}}, {"distance_Å": 1.2, "all_electrons_eV": -1.388, "VASP_eV": {"H and Re at 400 eV": -1.344, "H and Re_pv at 400 eV": -1.229, "H_h_GW and Re_sv_GW at 900 eV": -1.392}}, {"distance_Å": 1.3, "all_electrons_eV": -2.909, "VASP_eV": {"H and Re at 400 eV": -2.868, "H and Re_pv at 400 eV": -2.847, "H_h_GW and Re_sv_GW at 900 eV": -2.905}}, {"distance_Å": 1.4, "all_electrons_eV": -3.773, "VASP_eV": {"H and Re at 400 eV": -3.736, "H and Re_pv at 400 eV": -3.739, "H_h_GW and Re_sv_GW at 900 eV": -3.764}}, {"distance_Å": 1.5, "all_electrons_eV": -4.199, "VASP_eV": {"H and Re at 400 eV": -4.165, "H and Re_pv at 400 eV": -4.173, "H_h_GW and Re_sv_GW at 900 eV": -4.188}}, {"distance_Å": 1.6, "all_electrons_eV": -4.334, "VASP_eV": {"H and Re at 400 eV": -4.304, "H and Re_pv at 400 eV": -4.311, "H_h_GW and Re_sv_GW at 900 eV": -4.32}}]}, "run_times": ["a free atom's levels in PySCF, in r²SCAN and then Hartree–Fock, to choose its frozen core, 2 runs (1 atoms): 2 to 19 s each on 16 vCPUs (AMD EPYC).", "all-electron runs of a free atom in PySCF: a search of its configurations in r²SCAN, and then LDA, PBE0, ωB97M-V, Hartree–Fock, MP2 and CCSD(T), 2 runs (1 atoms): 9 to 132 s each on 16 vCPUs (AMD EPYC).", "all-electron runs of the pair at each distance in PySCF: a search of its configurations in r²SCAN, and then LDA, PBE0, ωB97M-V, Hartree–Fock, MP2 and CCSD(T) (2 atoms): 3,782 s on 32 vCPUs (AMD EPYC).", "a search of the pair's configurations, in all-electron Hartree–Fock in PySCF (2 atoms): 649 s on 16 vCPUs (AMD EPYC).", "all-electron runs of a free atom in PySCF, from each high-spin filling of its s and d orbitals: r²SCAN, LDA, PBE0, ωB97M-V, Hartree–Fock, MP2 and CCSD(T) (1 atoms): 314 s on 16 vCPUs (Intel Xeon).", "all-electron r²SCAN single points without spin in PySCF, of the pair and its atoms (2 atoms): 60 s on 16 vCPUs (AMD EPYC)."]}